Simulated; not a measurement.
{"formula": "Ba3CeVS6", "space_group": "R-3c", "property": "band gap", "method": {"name": "HSE06, without phonons or spin–orbit coupling", "program": "dft", "known_error": "In our tests on 44 magnetic insulators of 3d metals, HSE06 missed the measured gap, mostly an edge of absorption, by 0.7 eV on average, and was usually too wide."}, "notes": ["HSE06 can open a false gap in a magnetic chalcogenide, pnictide or intermetallic compound of V, Cr, Fe, Co or Ni that is really a metal, or make a real gap far too wide: in one of our tests three times the measured one.", "Coordinates of k are in the reciprocal axes of the conventional cell.", "The remaining notes are on the crystal's structure and ground state.", "r²SCAN leaves the 4f electron of trivalent Ce at the Fermi level, which can make an insulator a metal. A partly filled 4f shell has several states in r²SCAN, and a calculation can end in one that is up to 0.1 eV per atom above the lowest.", "r²SCAN+rVV10 can choose the wrong magnetic order, or give one to a crystal that really has none."], "caution": "Some of these results are doubtful; see the notes after them.", "structure": {"cell": {"a": 12.006, "c": 13.65}, "sites": [["Ba", "18e", 0.3767, 0, 0.25], ["Ce", "6a", 0, 0, 0.25], ["V", "6b", 0, 0, 0], ["S", "36f", 0.0244, 0.1785, 0.3879]], "relaxed_in": "r²SCAN+rVV10", "starting_structure": "a guess, made by putting other elements into another crystal's structure, and relaxing or resizing it with learned potentials"}, "values": {"band_gap_eV": 1.52, "gap_type": "direct", "valence_top_at": "zone-boundary point k = (0.5, 0.5, 0)", "conduction_bottom_at": "zone-boundary point k = (0.5, 0.5, 0)", "least_direct_gap_eV": 1.52}, "ground_state": {"method": "r²SCAN+rVV10", "program": "dft", "energy_above_hull_meV_per_atom": 0, "band_gap_eV": 0.09, "magnetic_order": "ferromagnetic", "kind_of_order_is_decided_in_this_method": false}, "notes_on_the_results": {"notes": ["Both edges belong to the majority spin.", "The valence bands are as high at Γ, to within 0.01 eV.", "HSE06's state is the lower of two that were found with the d or f orbitals filled differently, by 5 meV per atom.", "The remaining notes are on the crystal's structure and ground state.", "The magnetic order is undecided, since the lowest states are too close to rank with confidence.", "The V ions lie on a symmetry axis and, by a rough count from the net moment, may have their d level partly filled, and no run started from a Jahn–Teller distortion that alternates from ion to ion. So r²SCAN+rVV10 could have missed a gap that needs such a distortion, or an order of the orbitals or charges."]}, "run_times": {"this_property": ["HSE06 single point with band energies (22 atoms, 3×3×3 k-mesh, bands at 4 k-points, spin-polarised): 19 min on 16 vCPUs (Intel Xeon).", "HSE06 single point with band energies (22 atoms, 3×3×3 k-mesh, bands at 4 k-points, spin-polarised): 9.2 min on 32 vCPUs (Intel Xeon).", "PBEsol+U single point, 9 runs (22 atoms, 2×2×2 k-mesh, spin-polarised): 9 s to 2.4 min each on 4 vCPUs (AMD EPYC), summing to 10 min.", "PBEsol+U search for the lowest filling of the orbitals (22 atoms, 2×2×2 k-mesh, spin-polarised, light settings): 66 s on 4 vCPUs (AMD EPYC).", "Together these used 11 vCPU-hours."]}}